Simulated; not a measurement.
{"formula": "Tl2NpPuS4", "space_group": "P2/m", "property": "refractive index and optical absorption", "method": {"name": "r²SCAN+rVV10 by independent particles, moved to HSE06's gap, without excitons, local fields, phonons or spin–orbit coupling", "program": "dft", "known_error": "In our test on PbTe, whose gap spin–orbit coupling nearly closes, this method falsely made it a solar cell of 28% efficiency."}, "notes": ["Spin–orbit coupling, which is left out, splits a partly filled f shell, and may change the gap and this spectrum markedly.", "The onsets share the error of HSE06's gap. We have no test on such magnets, and in our tests on four magnetic dioxides of actinides HSE06 missed the measured gap by 0.3 eV on average.", "The remaining notes are on the crystal's structure and ground state.", "A partly filled 5f shell has several states in r²SCAN, and a calculation can end in one that is up to 0.1 eV per atom above the lowest, with another gap and another ranking of the magnetic orders.", "The ground state's moments on neptunium and plutonium are the spins alone, without the orbital moments that spin–orbit coupling brings. The real moments on neptunium and plutonium, and their order, may be quite different, or they may vanish.", "r²SCAN puts the filled 5f levels of neptunium and plutonium too high and the empty ones too low, so the real gap may be much wider than r²SCAN's.", "The ground state's two gaps alone don't show whether spin–orbit coupling has inverted the bands.", "With spin–orbit coupling a gap in r²SCAN+rVV10 is usually too narrow, unless the bands are inverted, so it needn't be nearer the real one than the gap without.", "r²SCAN+rVV10 can choose the wrong magnetic order, or give one to a crystal that really has none."], "caution": "Some of these results are doubtful; see the notes after them.", "values": {"refractive_index_at_long_wavelengths": 2.68, "electronic_permittivity": 7.17, "refractive_index_at_589_nm": 3.35, "refractive_index_at_589_nm_by_polarisation": {"perpendicular to the ab plane": 2.68, "along b": 3.57, "along a": 3.72}, "birefringence_at_long_wavelengths": 0.243, "birefringence_at_589_nm": 1.037, "abbe_number": null, "onset_of_direct_absorption_at_1_per_μm_eV": 2.05, "onset_above_band_gap_eV": 0.25, "onset_of_direct_absorption_at_10_per_μm_eV": 2.28, "direct_absorption_at_589_nm_per_μm": 5.0, "efficiency_of_an_ideal_solar_cell_0.5_μm_thick_by_direct_absorption_percent": 21.8}, "structure": {"cell": {"a": 7.09, "b": 4.128, "c": 7.763, "beta": 107.96}, "sites": [["Tl", "1a", 0, 0, 0], ["Tl", "1e", 0.5, 0.5, 0], ["Np", "1f", 0, 0.5, 0.5], ["Pu", "1g", 0.5, 0, 0.5], ["S", "2m", 0.2349, 0, 0.7027], ["S", "2n", 0.2656, 0.5, 0.298]], "relaxed_in": "r²SCAN+rVV10", "starting_structure": "a calculated one from the Alexandria database"}, "ground_state": {"method": "r²SCAN+rVV10", "program": "dft", "energy_above_hull_meV_per_atom": 0, "magnetic_order": "antiferromagnetic", "kind_of_order_is_decided_in_this_method": false}, "notes_on_the_results": {"notes": ["Spin–orbit coupling takes much of r²SCAN+rVV10's gap, so this spectrum, which lacks it, may be far from the real one.", "Every transition is moved up by 1.37 eV, which makes the least direct gap 1.82 eV, as in HSE06. The band gap in HSE06 is 1.79 eV, and without phonons nothing is absorbed between the two.", "The transition across r²SCAN+rVV10's least direct gap is forbidden or nearly so: its Kane energy 2|p|²/m is under 0.01 eV. No transition at that point up to 3.0 eV higher has a mean Kane energy of 1 eV.", "Some polarisation reaches 1 per μm at 1.88 eV, and at 2.50 eV all of them do, a spread of 0.63 eV. The first polarisation lies along b and the last perpendicular to the ab plane, 90° apart. In between, the strongest absorption falls back to 1.3 per μm, at 2.02 eV.", "Up to 9 eV, the mean ε₂, smoothed by 0.1 eV, has peaks of 3.9 at 2.4 eV and 12 at 5.8 eV.", "Light of 589 nm lies above the direct gap, so the index there is the real part of a complex one, which we haven't tested and which can change fast with the wavelength. The mean index doesn't rise from 656 nm to 486, where it is 3.04 and 2.80, so it has no Abbe number.", "Sunlight (AM1.5G) offers 19.8 mA/cm² above the band gap of 1.79 eV, of which a film 500 nm thick on a mirror, with no reflection at its front, absorbs 15.9. With only the radiative loss of a perfect absorber with that gap, a film's efficiency would be 21.8%. That is as uncertain as the absorption near the edge.", "The shift exceeds the gap that it corrects, so the strength of the absorption near the edge is uncertain. Where that absorption is strong, the index is uncertain too, even at long wavelengths. In a magnet one shift for all transitions is crude, and those within an ion's own shell, which colour many such crystals, are missing. With Tl, Np and Pu, spin–orbit coupling could lower the edge by anything from almost nothing to about 1.2 eV, and no value from this spectrum is corrected for that. If p, d or f levels of Tl, Np and Pu form a band edge, spin–orbit coupling mixes them, which can brighten a weak or forbidden transition, though not one that parity forbids, and can shrink the spread between polarisations. r²SCAN+rVV10 misplaces the f levels of Np and Pu, so the transitions from or to them are unreliable.", "The remaining notes are on the crystal's structure and ground state.", "The magnetic order is undecided, since the lowest states are too close to rank with confidence."]}, "run_times": {"this_property": ["HSE06 single point with band energies, 2 runs (16 atoms, 18 k-points, bands at 7 k-points, spin-polarised): 26 to 46 min each on 16 vCPUs (Intel Xeon).", "PBEsol+U single point, 2 runs (16 atoms, 6 k-points, spin-polarised): 78 s to 4.7 min each on 4 vCPUs (Intel Xeon).", "PBEsol+U search for the lowest filling of the orbitals (16 atoms, 6 k-points, spin-polarised, light settings): 9.7 min on 4 vCPUs (Intel Xeon).", "r²SCAN+rVV10 single point with independent-particle optics (16 atoms, 100 k-points, 126 empty bands, k·p interpolation between the k-points, spin-polarised): 18 min on 32 vCPUs (Intel Xeon).", "r²SCAN+rVV10 single point with independent-particle optics (16 atoms, 100 k-points, 1 k-point for the optics, 69 empty bands, spin-polarised): 11 min on 16 vCPUs (Intel Xeon).", "Together these used 33 vCPU-hours."]}}